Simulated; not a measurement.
{"formula": "BaZr5N7", "space_group": "Cmcm", "property": "electric field gradients and quadrupole couplings", "method": {"name": "r²SCAN", "program": "dft", "known_error": "In our tests on 74 crystals, 83 quadrupole couplings of various elements lay typically 10% from the measured ones, and within 25% four times in five, though small ones can be far off."}, "notes": ["The gradients are for atoms at rest. Vzz is the tensor's principal value of largest size. A coupling is the size of eQVzz/h, for the isotope's tabulated quadrupole moment Q (Stone, IAEA, INDC(NDS)-0833, 2021). A site's number counts its element's sites in the structure's order."], "caution": "Some of these results are doubtful; see the notes after them.", "values": {"sites": {"Ba": {"Vzz_1e21_V_per_m2": -11.7, "asymmetry": 0.32, "isotope": "137Ba", "quadrupole_coupling_size_MHz": 66.7, "highest_NQR_line_MHz": 33.9}, "Zr1": {"Vzz_1e21_V_per_m2": 2.29, "asymmetry": 0.21, "isotope": "91Zr", "quadrupole_coupling_size_MHz": 9.77, "highest_NQR_line_MHz": 2.91}, "Zr2": {"Vzz_1e21_V_per_m2": -6.56, "asymmetry": 0.15, "isotope": "91Zr", "quadrupole_coupling_size_MHz": 27.9, "highest_NQR_line_MHz": 8.34}, "Zr3": {"Vzz_1e21_V_per_m2": -4.72, "asymmetry": 0.57, "isotope": "91Zr", "quadrupole_coupling_size_MHz": 20.1, "highest_NQR_line_MHz": 5.7}, "N1": {"Vzz_1e21_V_per_m2": -1.81, "asymmetry": 0.71, "Vzz_axis": "along c", "isotope": "14N", "quadrupole_coupling_size_MHz": 0.893, "highest_NQR_line_MHz": 0.827}, "N2": {"Vzz_1e21_V_per_m2": 0.71, "asymmetry": 0.13, "Vzz_axis": "along a", "isotope": "14N", "quadrupole_coupling_size_MHz": 0.352, "highest_NQR_line_MHz": 0.275}, "N3": {"Vzz_1e21_V_per_m2": -2.72, "asymmetry": 0.21, "Vzz_axis": "towards a neighbouring Zr", "isotope": "14N", "quadrupole_coupling_size_MHz": 1.35, "highest_NQR_line_MHz": 1.08}, "N4": {"Vzz_1e21_V_per_m2": 0.81, "asymmetry": 0.39, "Vzz_axis": "at 68° to its shortest bond (to Zr)", "isotope": "14N", "quadrupole_coupling_size_MHz": 0.4, "highest_NQR_line_MHz": 0.339}}}, "structure": {"cell": {"a": 3.252, "b": 10.88, "c": 20.058}, "sites": [["Ba", "4c", 0, 0.2189, 0.25], ["Zr", "4a", 0, 0, 0], ["Zr", "8f", 0, 0.262, 0.5743], ["Zr", "8f", 0, 0.4716, 0.1526], ["N", "4c", 0, 0.525, 0.25], ["N", "8f", 0, 0.0953, 0.101], ["N", "8f", 0, 0.1591, 0.6587], ["N", "8f", 0, 0.3645, 0.0313]], "relaxed_in": "r²SCAN", "starting_structure": "a calculated one from the Alexandria database"}, "ground_state": {"method": "r²SCAN", "program": "dft", "energy_above_hull_meV_per_atom": 6, "magnetic_order": "none"}, "notes_on_the_results": {"notes": ["By Löwdin's projections, N1's p orbital along the axis of Vzz holds 1.40 electrons, and the two across it 1.38 each on average; N3's p orbital along the axis of Vzz holds 1.46 electrons, and the two across it 1.37 each on average; N4's p orbital along the axis of Vzz holds 1.43 electrons, and the two across it 1.44 each on average. These counts move charge from anions to cations, so they compare only between sites with like neighbours, and to about 0.03 electron. In our tests an imbalance of under 0.2 electron followed the gradient poorly.", "At Ba, Zr1, Zr2 and Zr3, a coarser mesh of k-points may change the gradient by up to a quarter, or by 0.04 × 10²¹ V/m² where it is small."]}, "run_times": {"this_property": ["r²SCAN single point with electric field gradients, 2 runs (26 atoms): 32 s (320 k-points) and 33 s (150 k-points) on 16 vCPUs (Intel Xeon).", "r²SCAN single point (26 atoms, 300 k-points): 24 s on 16 vCPUs (AMD EPYC).", "Together these used 24 vCPU-minutes."]}}